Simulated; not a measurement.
{"formula": "LaAcN2", "space_group": "R-3m", "property": "relaxed structure and formation energy", "method": {"name": "r²SCAN", "program": "dft", "known_error": "On compounds other than oxides and halides in our tests, it missed measured formation enthalpies by 0.06 eV per atom and volumes by 1.6% on average."}, "notes": ["A learned potential took the relaxation's first steps, and DFT finished it. No distortion of lower symmetry was looked for, except any that an order of spins or orbitals brings, so the crystal may be unstable against one.", "The values with spin–orbit coupling rest on a further run, with no atom moved. All the others leave it out. The states at the Fermi level that it has with the coupling are averaged over about 0.1 eV.", "The hull is built from a list of measured and predicted phases of these elements, in the same method. Most of those were relaxed by a learned potential and then loosely by DFT, which in a few left the potential's cell as it was.", "The formation energy is relative to double hcp La, fcc Ac and N₂ molecules.", "Our list of phases has no other structure of this formula, so none was compared.", "Actinium has no stable isotope, so this crystal is radioactive.", "With spin–orbit coupling a gap in r²SCAN is usually too narrow, so it needn't be nearer the real one than the gap without."], "caution": "Some of these results are doubtful; see the notes after them.", "structure": {"cell": {"a": 3.831, "c": 18.791}, "sites": [["La", "3a", 0, 0, 0], ["Ac", "3b", 0, 0, 0.5], ["N", "6c", 0, 0, 0.2529]], "relaxed_in": "r²SCAN", "before_relaxation": {"source": "a calculated one from the Alexandria database", "space_group": "R-3m", "cell": {"a": 3.833, "c": 18.797}, "sites": [["La", "3a", 0, 0, 0], ["Ac", "3b", 0, 0, 0.5], ["N", "6c", 0, 0, 0.2531]]}}, "values": {"formation_energy_eV_per_atom": -1.389, "energy_above_hull_meV_per_atom": 22, "cohesive_energy_eV_per_atom": 5.65, "band_gap_eV": 0.11, "gap_is_direct": true, "least_direct_gap_eV": 0.11, "density_g_per_cm3": 8.22, "volume_Å3_per_atom": 19.9, "magnetic_order": "none", "formation_energy_with_spin_orbit_eV_per_atom": -1.39, "band_gap_with_spin_orbit_eV": 0.0, "states_at_fermi_level_with_spin_orbit_per_eV_per_atom": 0.02, "dimensions_of_bonding": 3, "is_polar": false, "nearest_neighbours_Å": {"La–N": 2.68, "Ac–N": 2.74}, "neighbours": {"La": "6 N at 2.68 Å, 6 La at 3.83 Å and 6 Ac at 3.83 Å [LaN₆ octahedron]", "Ac": "6 N at 2.74 Å, 6 Ac at 3.83 Å and 6 La at 3.83 Å [AcN₆ octahedron]", "N": "3 La at 2.68 Å and 3 Ac at 2.74 Å"}, "lowest_mixture_of_other_formulas": [{"formula": "AcN", "space_group": "P6_3mc", "share_of_atoms": 0.5, "formation_energy_eV_per_atom": -1.291, "structure_is_from": "the Materials Project"}, {"formula": "LaN", "space_group": "I4mm", "share_of_atoms": 0.5, "formation_energy_eV_per_atom": -1.531, "structure_is_from": "our own calculations"}], "energy_above_that_mixture_meV_per_atom": 22}, "notes_on_the_results": {"notes": ["With a gap as narrow as this crystal's, r²SCAN can put the wrong valley lowest, as it does in Ge.", "Through its 6 N, La shares edges with 6 La and 6 Ac, and corners with 6 Ac. Through its 6 N, Ac shares edges with 6 La and 6 Ac, and corners with 6 La.", "The LaN in the mixture lies 12 meV per atom below a measured form, which is in space group Fm-3m (COD 1537959).", "The relaxed crystal is itself among the listed phases, one built by analogy with a form of LaCeN₂.", "No moments survive from a start with parallel spins.", "The band gap is direct, at the zone-boundary point k = (0, 0.5, 1). Here k is in the reciprocal axes of the conventional cell.", "With spin–orbit coupling any gap is at most 0.04 eV.", "In r²SCAN, a gap as narrow as this crystal's is often half the real one, or less."]}, "run_times": {"relaxation_and_ground_state": ["The learned potential PET-MAD, first guess at the structure, which DFT may not use (4 atoms): 11 s on 4 vCPUs (AMD EPYC).", "r²SCAN single point, 6 runs (4 atoms): from 3 s (196 k-points, light settings) to 10 s (108 k-points, spin-polarised) on 4 vCPUs (Intel Xeon), summing to 33 s.", "r²SCAN relaxation (4 atoms, 256 k-points, 8 steps): 40 s on 4 vCPUs (Intel Xeon).", "r²SCAN single point with band energies, 2 runs (4 atoms, 256 k-points): 5 s (bands at 5 k-points) and 7 s (bands at 154 k-points) on 4 vCPUs (Intel Xeon).", "r²SCAN+SOC single point with band energies (4 atoms, 196 k-points, bands at 10 k-points): 20 s on 4 vCPUs (Intel Xeon).", "r²SCAN+SOC single point with density of states (4 atoms, 1,728 k-points): 24 s on 16 vCPUs (Intel Xeon).", "Together these used 14 vCPU-minutes."]}}